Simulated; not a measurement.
{"formula": "Mn5Pd4Au", "space_group": "P4/mmm", "property": "magnetic moments under pressure", "method": {"name": "r²SCAN, from cells of slightly less and more volume with the shape and atoms relaxed, at 0 K", "program": "dft", "known_error": "In our tests of r²SCAN on three strongly magnetic metals, the net moment's fall with pressure was within 12% of the measured one in two of them, but three times too small in YFe₂, and in 29 crystals whose d ln m/d ln V was 1 or more, another meta-GGA found no magnetic order in half, and typically differed by a factor of two in the rest."}, "notes": ["r²SCAN can give V, Cr or Mn moments that are too large, or that the real metal lacks, and may then make it far too soft. In one test, on ten metals in which a third or more of the atoms were of those elements and had at least 1 μB, three bulk moduli were 24 to 43% below the measured ones, and the rest within 18%.", "The values leave out spin–orbit coupling.", "The remaining notes are on the crystal's structure and ground state.", "r²SCAN can give a metal moments that are too large, or that the real one lacks, and can choose the wrong order.", "r²SCAN's large moments on Mn made several metals' volumes over 5% too large in our tests."], "caution": "The crystal's structure or ground state is in some doubt; see the notes after the results.", "structure": {"cell": {"a": 2.865, "c": 18.323}, "sites": [["Mn", "1a", 0, 0, 0], ["Mn", "2g", 0, 0, 0.1961], ["Mn", "2g", 0, 0, 0.3927], ["Pd", "2h", 0.5, 0.5, 0.0981], ["Pd", "2h", 0.5, 0.5, 0.2943], ["Au", "1d", 0.5, 0.5, 0.5]], "relaxed_in": "r²SCAN", "starting_structure": "a calculated one from the Alexandria database"}, "values": {"log_moment_slope_with_log_volume": 0.4, "hydrostatic_bulk_modulus_GPa": 135}, "ground_state": {"method": "r²SCAN", "program": "dft", "energy_above_hull_meV_per_atom": 13, "magnetic_order": "antiferromagnetic"}, "notes_on_the_results": {"notes": ["With 2% less and more volume (steps of 0.02 in ln V), and the shape and atoms relaxed, in the same magnetic order, the pressure changes by +2.82 and −2.56 GPa, which is a bulk modulus of 135 GPa. Each 1% of volume changes a by 0.41% and c by 0.18%.", "The integral of the spin density's size, which is 2.21 μB per atom, changes by −0.82% when squeezed and by +0.79% when stretched, so d ln m/d ln V is 0.40.", "The remaining notes are on the crystal's structure and ground state.", "The crystal's relaxation moved far from the starting structure."]}, "run_times": {"this_property": ["r²SCAN relaxation in a fixed cell, 5 runs (20 atoms, 288 k-points, spin-polarised): from 48 s to 81 s (both of those: 3 steps) on 16 vCPUs (Intel Xeon), summing to 4.9 min."]}}